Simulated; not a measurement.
{"formula": "C14H10O5", "space_group": "P-1", "property": "relaxed structure and formation energy", "method": {"name": "r²SCAN+rVV10", "program": "dft", "known_error": "On molecular and organic crystals with hydrogen in our tests, none with a Hubbard U, it put 14 formation energies 0.1 eV per atom below their measured enthalpies, and made volumes 5% too small, on average. Its competing phases and elements may have used any of our builds. Put on one zero, their energies agreed within 0.13 meV per atom in nine of ten, but about one magnetic run in fifty ended in another state."}, "notes": ["The hull is built from a list of measured and predicted phases of these elements, in the same method. Most of those were relaxed by a learned potential and then loosely by DFT, which in a few left the potential's cell as it was.", "The formation energy leaves out zero-point energy, which matters with so much hydrogen.", "The cohesive energy is relative to free atoms, and not to free molecules.", "An organic compound can lie far above the hull and still keep, since its bonds change only over high barriers.", "The groups are judged by their atoms' distances, and leave out bonds to metals.", "A label such as C1 counts that element's sites, in the structure's order.", "The formation energy is relative to graphite, H₂ molecules and O₂ molecules.", "Our list of phases has no other structure of this formula, so none was compared.", "In a crystal of molecules, the gap in r²SCAN+rVV10 was typically 35 to 45% narrower than by G₀W₀ in our tests."], "structure": {"cell": {"a": 7.082, "b": 8.616, "c": 8.872, "alpha": 97.63, "beta": 105.29, "gamma": 97.53}, "sites": [["C", "2i", 0.0083, 0.3037, 0.2141], ["C", "2i", 0.0358, 0.0408, 0.2695], ["C", "2i", 0.0379, 0.859, 0.835], ["C", "2i", 0.133, 0.3714, 0.37], ["C", "2i", 0.157, 0.102, 0.4232], ["C", "2i", 0.1858, 0.5395, 0.4234], ["C", "2i", 0.2058, 0.2653, 0.4698], ["C", "2i", 0.3212, 0.5913, 0.5825], ["C", "2i", 0.3895, 0.4774, 0.6719], ["C", "2i", 0.3891, 0.7529, 0.6474], ["C", "2i", 0.4084, 0.3193, 0.1161], ["C", "2i", 0.4707, 0.9269, 0.2063], ["C", "2i", 0.4775, 0.2027, 0.2027], ["C", "2i", 0.4744, 0.4782, 0.1782], ["H", "2i", 0.01, 0.4908, 0.8305], ["H", "2i", 0.05, 0.8199, 0.2895], ["H", "2i", 0.1291, 0.9102, 0.9539], ["H", "2i", 0.2118, 0.0251, 0.5053], ["H", "2i", 0.2996, 0.2807, 0.0009], ["H", "2i", 0.3348, 0.8389, 0.5762], ["H", "2i", 0.3713, 0.0702, 0.7816], ["H", "2i", 0.3849, 0.817, 0.1303], ["H", "2i", 0.4196, 0.5682, 0.1127], ["H", "2i", 0.4437, 0.9333, 0.3229], ["O", "2i", 0.0156, 0.1161, 0.7852], ["O", "2i", 0.0635, 0.6017, 0.887], ["O", "2i", 0.1207, 0.637, 0.3368], ["O", "2i", 0.3302, 0.3183, 0.6177], ["O", "2i", 0.4009, 0.0513, 0.1294]], "relaxed_in": "r²SCAN+rVV10", "before_relaxation": {"source": "a measured one from the Crystallography Open Database", "space_group": "P-1", "cell": {"a": 7.229, "b": 8.629, "c": 9.037, "alpha": 97.9, "beta": 105.96, "gamma": 97.7}, "sites": [["C", "2i", 0.0072, 0.3046, 0.2146], ["C", "2i", 0.0311, 0.0431, 0.2678], ["C", "2i", 0.0406, 0.8569, 0.8341], ["C", "2i", 0.1318, 0.3728, 0.3682], ["C", "2i", 0.1517, 0.1043, 0.4191], ["C", "2i", 0.1864, 0.5423, 0.4226], ["C", "2i", 0.2023, 0.2669, 0.4653], ["C", "2i", 0.3211, 0.5934, 0.5799], ["C", "2i", 0.3865, 0.4805, 0.6671], ["C", "2i", 0.3905, 0.755, 0.6453], ["C", "2i", 0.4113, 0.3165, 0.1214], ["C", "2i", 0.4683, 0.9237, 0.2072], ["C", "2i", 0.4781, 0.2012, 0.2072], ["C", "2i", 0.4785, 0.4751, 0.183], ["H", "2i", 0.0205, 0.5089, 0.8469], ["H", "2i", 0.0557, 0.8381, 0.2637], ["H", "2i", 0.1269, 0.9029, 0.9428], ["H", "2i", 0.2004, 0.032, 0.4927], ["H", "2i", 0.3143, 0.2833, 0.0149], ["H", "2i", 0.3444, 0.8384, 0.5846], ["H", "2i", 0.3881, 0.0671, 0.7774], ["H", "2i", 0.3983, 0.8188, 0.1401], ["H", "2i", 0.4319, 0.5578, 0.1219], ["H", "2i", 0.443, 0.9316, 0.3111], ["O", "2i", 0.0234, 0.115, 0.7872], ["O", "2i", 0.0646, 0.6023, 0.8875], ["O", "2i", 0.1236, 0.6399, 0.3389], ["O", "2i", 0.3262, 0.3199, 0.6131], ["O", "2i", 0.3992, 0.0486, 0.1328]]}}, "values": {"formation_energy_eV_per_atom": -0.32, "energy_above_hull_meV_per_atom": 232, "cohesive_energy_eV_per_atom": 5.34, "band_gap_eV": 2.12, "gap_is_direct": false, "least_direct_gap_eV": 2.13, "density_g_per_cm3": 1.68, "volume_Å3_per_atom": 8.79, "magnetic_order": "none", "covalent_groups_of_non_metals_per_formula_unit": {"C14H10O5": 1}, "dimensions_of_bonding": 0, "is_polar": false, "nearest_neighbours_Å": {"H–O": 0.98, "C–H": 1.08, "C–O": 1.26, "C–C": 1.38}, "neighbours": {"C1, C2, C6, C7, C9 and C13": "1 O at 1.26 to 1.36 Å and 2 C at 1.38 to 1.46 Å", "C3, C5, C10, C11 and C14": "1 H at 1.08 Å and 2 C at 1.38 to 1.41 Å (C–C–C 118 to 121°)", "C4 and C8": "3 C at 1.40 to 1.46 Å", "C12": "3 H (2 at 1.09 and 1 at 1.10 Å) and 1 O at 1.42 Å", "H1": "1 O at 0.99 Å, facing 1 O at 1.69 Å (O–H···O 150°)", "H2": "1 O at 0.98 Å, facing 1 O at 1.78 Å (O–H···O 152°)", "H3, H4, H5, H6, H7, H8, H9 and H10": "1 C at 1.08 to 1.10 Å", "O1 and O2": "1 H at 0.98 to 0.99 Å and 1 C at 1.34 Å", "O3": "1 C at 1.26 Å", "O4 and O5": "2 C at 1.35 to 1.42 Å (118 to 120° apart)"}, "lowest_mixture_of_other_formulas": [{"formula": "H2O", "space_group": "R-3", "share_of_atoms": 0.517, "formation_energy_eV_per_atom": -1.067, "structure_is_from": "the Materials Project"}, {"formula": "C", "share_of_atoms": 0.483}], "energy_above_that_mixture_meV_per_atom": 232}, "measured": ["Measured at 120 K: a = 7.229 Å, b = 8.629 Å, c = 9.037 Å, α = 97.90°, β = 105.96° and γ = 97.70° (Acta Crystallographica E, 2004; COD 2204169). The relaxed volume is 3.5% smaller. In the measured cell, the relaxed fractional coordinates put every atom but H within 0.06 Å of its measured place, and every H within 0.31 Å. A measured place of H is often rough, above all where it was found with X-rays, which hardly see H and put it too near the atom that it is bonded to."], "notes_on_the_results": {"notes": ["DFT reaches this structure both by itself and after a learned potential has taken the relaxation's first steps. No distortion of lower symmetry was looked for, except any that an order of spins or orbitals brings, so the crystal may be unstable against one.", "The strongest bonds, judged by their lengths, form separate C₁₄H₁₀O₅ groups, and the shortest contact between those is H–O at 1.78 Å. Between atoms other than H it is O–O at 2.69 Å.", "No moments survive from a start with parallel spins.", "The band gap is indirect, from a point near k = (−0.41, 0.07, 0.13) to the zone-boundary point k = (0.5, 0, 0). At their nearest, the two edges' k-points lie 0.17 Å⁻¹ apart. The least direct gap lies at the zone-boundary point k = (0.5, 0, 0). Here k is in the reciprocal axes of the conventional cell."]}, "run_times": {"relaxation_and_ground_state": ["The learned potential PET-MAD, first guess at the structure, which DFT may not use (58 atoms): 51 s on 4 vCPUs (Intel Xeon).", "r²SCAN+rVV10 single point, 2 runs (58 atoms, spin-polarised): 21 s (18 k-points) and 30 s (24 k-points) on 16 vCPUs (Intel Xeon).", "r²SCAN+rVV10 relaxation, 5 runs (58 atoms): from 14 s (24 k-points, 2 steps) to 45 s (18 k-points, 13 steps) on 16 vCPUs (Intel Xeon), summing to 2.0 min.", "r²SCAN+rVV10 single point with band energies, 3 runs (58 atoms, 24 k-points): from 18 s (bands at 46 k-points) to 34 s (bands at 85 k-points) on 16 vCPUs (Intel Xeon), summing to 76 s.", "Together these used 70 vCPU-minutes."]}}